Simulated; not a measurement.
{"formula": "Fe3Ir8", "space_group": "C2/m", "property": "plasma frequency and Fermi velocity", "method": {"name": "r²SCAN", "program": "The DFT code and BoltzTraP2 26.3.1", "known_error": "In our tests on 28 metals, its plasma frequencies missed the measured ones by 13% in the median and were mostly too high, most of all in the magnets Fe and FeSn, at 1.7 and 2.6 times the measured."}, "notes": ["BoltzTraP2 interpolated the bands from 2993 irreducible k-points. The sums over the Fermi surface are at 300 K, without spin–orbit coupling. The plasma frequency is Drude's, unscreened. All electrons are taken to have one mean free path λ, which isn't calculated. Correlations that make electrons heavier are left out.", "These are the figures of the magnetic order that is given, and can change much with that order.", "The remaining notes are on the crystal's structure and ground state.", "r²SCAN puts the magnetic metals Cr, Fe and Co too low in energy beside many of their compounds, so one that has been made can seem unstable, most of all where that element is among its competing phases.", "r²SCAN can give a metal moments that are too large, or that the real one lacks, and can choose the wrong order."], "values": {"plasma_frequency_eV": 3.17, "rms_fermi_velocity_1e5_m_per_s": 2.78, "resistivity_times_mean_free_path_1e-16_ohm_m2": 14.8, "lowest_plasma_frequency_eV": 2.81, "highest_plasma_frequency_eV": 3.36, "resistivity_times_mean_free_path_along_best_axis_1e-16_ohm_m2": 13.2, "resistivity_times_mean_free_path_along_worst_axis_1e-16_ohm_m2": 17.9, "spin_polarisation_of_current_percent": -2}, "structure": {"cell": {"a": 8.487, "b": 3.79, "c": 9.718, "beta": 105.17}, "sites": [["Fe", "2a", 0, 0, 0], ["Fe", "4i", 0.0889, 0, 0.637], ["Ir", "4i", 0.1824, 0, 0.2736], ["Ir", "4i", 0.2735, 0, 0.909], ["Ir", "4i", 0.3629, 0, 0.5448], ["Ir", "4i", 0.4544, 0, 0.1819]], "relaxed_in": "r²SCAN", "starting_structure": "a calculated one from the Alexandria database"}, "ground_state": {"method": "r²SCAN", "program": "dft", "energy_above_hull_meV_per_atom": 27, "magnetic_order": "ferrimagnetic"}, "notes_on_the_results": {"notes": ["The plasma frequency is 3.36 eV at 10° from the normal to the bc plane, 3.31 along b and 2.81 at 10° from c, with a root mean square of 3.17.", "The resistivity times λ is 13.2 × 10⁻¹⁶ Ω m² along b, 14.2 at 9° from the normal to the bc plane and 17.9 at 9° from c, with a harmonic mean of 14.8.", "The mean plasma frequency is 2.22 eV for the majority spin and 2.27 eV for the minority spin, which add in squares. In these sums the two spins have 0.30 and 0.38 states per eV and atom, with root-mean-square velocities of 2.92 and 2.67 × 10⁵ m/s. With one relaxation time, the current's spin polarisation is 2%, in favour of the minority spin."]}, "run_times": {"this_property": ["r²SCAN single point with band energies, 15 runs (11 atoms, 588 k-points, spin-polarised): from 26 s (bands at 148 k-points) to 50 s (bands at 428 k-points) on 16 vCPUs (AMD EPYC), summing to 10 min.", "BoltzTraP2, band interpolation and Boltzmann transport, 4 runs (11 atoms): from 4 s (16 bands, 148 irreducible k-points) to 44 s (18 bands, 2,993 irreducible k-points) on 4 vCPUs (Intel Xeon), summing to 62 s.", "Together these used 2.9 vCPU-hours."]}}